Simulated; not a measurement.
{"formula": "CoAs3", "space_group": "Im-3", "property": "point defect", "of": {"defect": "S on As's site"}, "method": {"name": "r²SCAN supercell at one k-point, searched from several starting structures in PBEsol, corrected for its size, and set against HSE06's band edges", "program": "VASP 6.6.1, with our DFT code for the band edges and the permittivity, and pydefect 0.10.1 for the correction"}, "notes": ["Only the nearest neighbours are listed, so longer bonds may be left out. HSE06 may make the gap of a non-magnetic compound of Co far too wide, as it does pyrite's by over 1 eV, so levels may lie nearer one edge or both than is given. The edges' error also passes into the formation energies of charged states, and of those with a shallow or localised carrier."], "caution": "Some of these results are doubtful; see the notes after them.", "structure": {"cell": {"a": 8.2}, "sites": [["Co", "8c", 0.25, 0.25, 0.25], ["As", "24g", 0, 0.1507, 0.3417]], "relaxed_in": "r²SCAN", "starting_structure": "a measured one from the Crystallography Open Database"}, "values": {"host_band_gap_eV": 0.61, "stable_charges": [1, 0], "further_charges_may_be_stable": true, "transition_levels": [{"charges": "+1/0", "above_valence_band_eV": 0.59, "below_conduction_band_eV": 0.02, "kind": "shallow donor"}], "formation_energy_with_fermi_level_at_valence_band_top_eV": {"+1": 0.68, "0": 1.27}, "formation_energy_with_fermi_level_in_mid_gap_eV": 0.99, "growth_for_these_energies": {"favours_the_defect": "most", "chemical_potentials_from_elements_at_0_K_eV": {"S": -0.33, "As": -0.01}, "in_equilibrium_with": ["solid As₄S₄ from the Materials Project", "solid CoAsS from the Materials Project"]}}, "ground_state": {"method": "r²SCAN", "program": "our DFT code", "energy_above_hull_meV_per_atom": 0, "magnetic_order": "none"}, "notes_on_the_results": {"notes": ["Charges from +1 to −1 were calculated, in a supercell of 64 atoms whose images lie 11.6 Å apart. There, at one mean-value k-point, away from Γ, VASP relaxed ten defect structures with PBEsol, and then, with r²SCAN, the best at each charge that the defect held. A relaxation stops, often at its first step in the second functional, once it is predicted to gain under 4 meV more in the first or 8 meV in the second, and that gain is counted. One that runs out of steps may have up to 50 meV left. The size correction (after Kumagai and Oba) uses a static permittivity of 24, from our DFT code's perturbation theory with r²SCAN. That functional gives this crystal a direct gap of only 0.18 eV, so the permittivity is a rough one, from a coarse k-mesh that avoids the points of high symmetry.", "Aligned by the mean electrostatic potential, HSE06's valence-band top lies 0.06 eV below r²SCAN's, and its conduction-band bottom 0.41 eV above r²SCAN's, whose gap is 0.13 eV with the supercell's settings. Unless it is said below, a deep level stays put while those edges move, so its depth changes by that edge's shift.", "The level (+1/0) is shallow: no deeper state of its electron was found by a search that began in PBEsol, and a hydrogen-like model with a calculated band mass of 0.98 free-electron masses binds it by roughly 0.023 eV.", "At a charge of +1, it has 2 Co at 2.25 Å and 2 As at 2.45 to 2.69 Å, where As had 2 Co at 2.33 Å and 2 As at 2.47 to 2.60 Å.", "This method can miss carriers that trap themselves on low-spin Co in its oxides, so it may miss one on Co here, and a shallow level may in truth be deep. At a charge of −1 the extra electrons spread widely from each of the search's usual starting structures that settled in PBEsol, whose conduction band lies too low. So four distorted starting structures were relaxed again at a k-point where that band lies 0.15 eV higher. None gave a settled structure with those electrons localised in the gap. A DX centre isn't ruled out.", "The remaining notes are on the crystal's structure and ground state.", "In r²SCAN, a gap as narrow as this crystal's is often half the real one, or less."], "on_the_method": {"known_error": "Twenty donors' levels were 0.15 eV from measured ones on average, but the seven deeper than 0.1 eV were 0.4 off and the worst 1.4; formation energies were 0.5 eV off for Schottky and Frenkel pairs, nearly all in halides, and a like calculation of neutral oxygen vacancies was 0.8 eV off."}}, "run_times": {"this_property": ["Our DFT code, r²SCAN single point (16 atoms, 32 k-points): 14 s on 4 vCPUs (Intel Xeon Platinum 8175M).", "Our DFT code, HSE06 single point with band energies, 2 runs (16 atoms, 4×4×4 k-mesh): 55 s (bands at 2 k-points) and 2.3 min (bands at 1 k-point) on 16 vCPUs.", "Our DFT code, r²SCAN single point with band energies (16 atoms, 4×4×4 k-mesh, bands at 4 k-points): 8 s on 4 vCPUs (Intel Xeon 6975P-C).", "Our DFT code, r²SCAN DFPT permittivity and Born charges with their ground state (16 atoms, 3×3×3 k-mesh): 26 min on 4 vCPUs (Intel Xeon 6975P-C).", "Our DFT code, r²SCAN DFPT Γ-point phonons with their ground state (16 atoms, 3×3×3 k-mesh): 93 min on 4 vCPUs (Intel Xeon Platinum 8124M).", "pydefect, finite-size charge corrections, 9 runs: 2 to 3 s each on 4 vCPUs (AMD EPYC), summing to 19 s.", "Its runs, timed or not, include those on the perfect crystal, and any on an element, but not those behind its hull of competing phases."]}}